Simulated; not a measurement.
{"formula": "Ca2RhIn6", "space_group": "P-3m1", "property": "Bader charges", "method": {"name": "r²SCAN, with Bader's analysis of the density", "program": "our DFT code", "known_error": "In our tests on over 100 crystals, our DFT code's and VASP's mean charges of an element differed by 0.01 e in the median, and by about 0.3 e at most, in perchlorates, where our DFT code's match a calculation with all the electrons."}, "notes": ["A Bader charge is not an oxidation state: in a salt it's usually smaller, and in an alloy it also counts how the atoms share the space.", "Our own script averages the atoms' charges, and gives any maximum of the density on a bond between two like atoms of a non-metal or metalloid to those atoms.", "Electrons between the atoms, as in an electride, count as an atom's unless the density has a maximum there."], "structure": {"cell": {"a": 6.355, "c": 6.294}, "sites": [["Ca", "2d", "1/3", "2/3", 0.1477], ["Rh", "1a", 0, 0, 0], ["In", "6i", 0.1713, 0.8287, 0.6907]], "relaxed_in": "r²SCAN", "starting_structure": "a calculated one from the Alexandria database"}, "values": {"mean_charges_e": {"Ca": 1.37, "Rh": -1.01, "In": -0.29}, "mean_basin_volumes_Å3": {"Ca": 15.5, "Rh": 24.4, "In": 27.5}}, "ground_state": {"method": "r²SCAN", "program": "our DFT code", "energy_above_hull_meV_per_atom": 102, "magnetic_order": "none"}, "run_times": {"this_property": ["Our DFT code, r²SCAN single point with Bader charges (9 atoms, 486 k-points): 19 s on 4 vCPUs (AMD EPYC)."]}}